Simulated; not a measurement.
{"formula": "Bi25FeO40", "space_group": "P23", "property": "electric field gradients and quadrupole couplings", "method": {"name": "r²SCAN+U (U = 2.5 eV on Fe)", "program": "dft", "known_error": "In our tests on 74 crystals, none a known magnet or with a U, 83 quadrupole couplings lay typically 10% from the measured ones, but small ones can be far off, and in four salts with nearly degenerate d orbitals Fe's Mössbauer splittings were mostly 1.6 to 3 times too large."}, "notes": ["The gradients are for atoms at rest. Vzz is the tensor's principal value of largest size. A coupling is the size of eQVzz/h, for the isotope's tabulated quadrupole moment Q (Stone, IAEA, INDC(NDS)-0833, 2021, and for Bi arXiv:2503.19488). A site's number counts its element's sites in the structure's order. The gradients are calculated with harder PAW data than usual, which can change the gradients at elements other than Bi by about a tenth.", "Spin–orbit coupling is left out, which can move the gradients at and beside Bi. In our tests it moved some heavy elements' by next to nothing, and Bi's in Bi₂Se₃ by over half.", "The gradients are those of the magnetic state, whose order, uneven filling of the orbitals or slight distortion can give a site a gradient or an asymmetry that the structure's symmetry forbids. Where it makes a site's atoms differ, the largest is given. An NQR line leaves out the hyperfine field of that order, which would split it.", "The remaining notes are on the crystal's structure and ground state.", "In our tests on oxides, the gap in r²SCAN with a U missed measured ones by 0.5 eV on average, and was about as often too wide as too narrow.", "r²SCAN+U can choose the wrong magnetic order, or give one to a crystal that really has none."], "caution": "Some of these results are doubtful; see the notes after them.", "values": {"sites": {"Bi1": {"Vzz_1e21_V_per_m2": 0.0}, "Bi2": {"Vzz_1e21_V_per_m2": -69.5, "asymmetry": 0.23, "Vzz_axis": "at 20° to its shortest bond (to O)", "isotope": "209Bi", "quadrupole_coupling_size_MHz": 709, "highest_NQR_line_MHz": 118}, "Bi3": {"Vzz_1e21_V_per_m2": -57.0, "asymmetry": 0.16, "Vzz_axis": "at 20° to its shortest bond (to O)", "isotope": "209Bi", "quadrupole_coupling_size_MHz": 582, "highest_NQR_line_MHz": 96.7}, "Fe": {"Vzz_1e21_V_per_m2": 0.0}, "O1": {"Vzz_1e21_V_per_m2": -6.27, "asymmetry": 0.0, "isotope": "17O", "quadrupole_coupling_size_MHz": 3.88, "highest_NQR_line_MHz": 1.16}, "O2": {"Vzz_1e21_V_per_m2": 0.87, "asymmetry": 0.0, "isotope": "17O", "quadrupole_coupling_size_MHz": 0.538, "highest_NQR_line_MHz": 0.161}, "O3": {"Vzz_1e21_V_per_m2": -6.36, "asymmetry": 0.0, "isotope": "17O", "quadrupole_coupling_size_MHz": 3.94, "highest_NQR_line_MHz": 1.18}, "O4": {"Vzz_1e21_V_per_m2": 14.1, "asymmetry": 0.0, "isotope": "17O", "quadrupole_coupling_size_MHz": 8.7, "highest_NQR_line_MHz": 2.61}, "O5": {"Vzz_1e21_V_per_m2": 6.41, "asymmetry": 0.75, "isotope": "17O", "quadrupole_coupling_size_MHz": 3.97, "highest_NQR_line_MHz": 1.09}, "O6": {"Vzz_1e21_V_per_m2": 6.12, "asymmetry": 0.82, "isotope": "17O", "quadrupole_coupling_size_MHz": 3.79, "highest_NQR_line_MHz": 1.03}}}, "structure": {"cell": {"a": 10.254}, "sites": [["Bi", "1a", 0, 0, 0], ["Bi", "12j", 0.0165, 0.1799, 0.3239], ["Bi", "12j", 0.1849, 0.4857, 0.6733], ["Fe", "1b", 0.5, 0.5, 0.5], ["O", "4e", 0.1854, 0.1854, 0.1854], ["O", "4e", 0.3926, 0.3926, 0.3926], ["O", "4e", 0.6925, 0.6925, 0.6925], ["O", "4e", 0.8875, 0.8875, 0.8875], ["O", "12j", 0.0113, 0.3676, 0.7428], ["O", "12j", 0.1356, 0.2493, 0.4873]], "relaxed_in": "r²SCAN+U (U = 2.5 eV on Fe)", "starting_structure": "a calculated one from the Materials Project"}, "ground_state": {"method": "r²SCAN+U", "program": "dft", "energy_above_hull_meV_per_atom": 12, "magnetic_order": "ferromagnetic", "kind_of_order_is_decided_in_this_method": false}, "notes_on_the_results": {"notes": ["By Löwdin's projections, Bi2's p orbital along the axis of Vzz holds 0.70 electrons, and the two across it 0.53 each on average; Bi3's p orbital along the axis of Vzz holds 0.67 electrons, and the two across it 0.53 each on average. These counts move charge from anions to cations, so they compare only between sites with like neighbours, and to about 0.03 electron. In our tests an imbalance of under 0.2 electron followed the gradient poorly.", "Where the asymmetry is near 1, Vzz's sign and axis say little.", "The remaining notes are on the crystal's structure and ground state.", "The magnetic order is undecided, since the lowest states are too close to rank with confidence. The spins lie 10.3 Å or more apart and hardly couple, so they would be paramagnetic at all but the lowest temperatures."]}, "run_times": {"this_property": ["r²SCAN+U single point with electric field gradients (66 atoms, 4×4×4 k-mesh, spin-polarised, 800 eV cutoff): 7.2 min on 32 vCPUs (AMD EPYC).", "r²SCAN+U single point (66 atoms, 4×4×4 k-mesh, spin-polarised): 4.6 min on 16 vCPUs (AMD EPYC).", "Together these used 5.1 vCPU-hours."]}}